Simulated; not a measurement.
{"formula": "CdPdNpO6", "space_group": "P-31c", "property": "magnetic ordering temperature, exchange couplings and magnons", "method": {"name": "r²SCAN fit to collinear orders' energies, with a classical Monte Carlo", "program": "The DFT code and UppASD 6.0.2", "known_error": "Our tests had too few crystals with such spins to give its error."}, "notes": ["These values belong to the calculated collinear order, which may well not be the real one, and another order would have others.", "The couplings are from the energies of collinear orders, with the relaxed crystal held. 10 runs were made, in cells of up to 36 atoms. The k-meshes have 24 to 48 points.", "The Curie–Weiss temperature is much rougher than an ordering temperature, and can have the wrong sign where couplings compete.", "With the same couplings, quantum spins S would have mean-field and Curie–Weiss temperatures (S + 1)/S times as large as these classical ones.", "The remaining notes are on the crystal's structure and ground state.", "A partly filled 5f shell has several states in r²SCAN, and a calculation can end in one that is up to 0.1 eV per atom above the lowest, with another gap and another ranking of the magnetic orders.", "The ground state's moments on neptunium are the spins alone, without the orbital moments that spin–orbit coupling brings. The real moments on neptunium, and their order, may be quite different, or they may vanish.", "r²SCAN puts the filled 5f levels of neptunium too high and the empty ones too low, so the real gap may be much wider than r²SCAN's, as it was by 1.5 to 2 eV in our tests of three dioxides.", "With spin–orbit coupling a gap in r²SCAN is usually too narrow, so it needn't be nearer the real one than the gap without.", "r²SCAN can choose the wrong magnetic order, or give one to a crystal that really has none."], "caution": "The crystal's structure or ground state is in some doubt; see the notes after the results.", "structure": {"cell": {"a": 5.291, "c": 9.763}, "sites": [["Cd", "2b", 0, 0, 0], ["Pd", "2c", "1/3", "2/3", 0.25], ["Np", "2d", "2/3", "1/3", 0.25], ["O", "12i", 0.0086, 0.3573, 0.137]], "relaxed_in": "r²SCAN", "starting_structure": "a calculated one from the Alexandria database"}, "values": {"neel_temperature_K": null}, "ground_state": {"method": "r²SCAN", "program": "dft", "energy_above_hull_meV_per_atom": 51, "magnetic_order": "antiferromagnetic", "kind_of_order_is_decided_in_this_method": false}, "notes_on_the_results": {"notes": ["Because of the f moments of Np, none of the figures below is given as a value.", "They are fitted to E = −Σ J e·e over pairs of unit vectors, so a positive J favours parallel spins. There are 3 couplings, out to 7.8 Å, which take in those of longer bonds. Of the couplings, 1 is too small to tell from none, and taken as none. The fit misses the energies by 0.00 meV per spin, where those energies span 0.20 meV per spin. The spins are Np 1.0 μB, by the orders' net moments. Spin–orbit coupling is left out, and the functional describes the f moments of Np badly, so what follows may be far from the truth.", "The chief couplings in meV, each with the first atom's number of such neighbours and how their spins lie: Np–Np −0.01 (6 at 5.29 Å, parallel), −0.03 (6 at 5.76 Å, opposed).", "All of one atom's couplings add up to: Np +0.14 meV. In such a sum each counts as positive where it favours this order. In the model, parallel spins lie 0.20 meV per spin above this order, with the structure held.", "In the model this order is stable against every small turn, so no spiral, canting or other order lies lower.", "In a classical Monte Carlo (UppASD) it orders at 0.25 K, against 0.52 K in mean field. In two directions or three the order has next to no stiffness against a slow twist, since its couplings are weak there, or cancel. The Monte Carlo's figure then rests on what little holds the order together, and on the shape of the sample that was simulated, so it isn't given as a value. Whether and where the real crystal orders would also depend on quantum fluctuations and on the anisotropy, which is left out. The Curie–Weiss temperature is −1.0 K for these classical spins.", "Magnons, by UppASD's linear spin-wave theory without anisotropy: their band is 0.41 meV wide, and long waves travel at 0.30 km/s in the fastest direction. The long waves' speed in the slowest direction couldn't be settled.", "The remaining notes are on the crystal's structure and ground state.", "The magnetic order is undecided, since the lowest states are too close to rank with confidence."]}, "run_times": {"this_property": ["r²SCAN single point, 2 runs (18 atoms, 48 k-points, spin-polarised): 53 to 81 s each on 4 vCPUs (Intel Xeon).", "r²SCAN single point, 8 runs (36 atoms, spin-polarised): from 30 s to 80 s (both of those: 24 k-points) on 16 vCPUs (Intel Xeon), summing to 6.0 min.", "UppASD, classical Heisenberg Monte Carlo temperature scan with the model's ground state and spin waves (2 spins and 12 couplings per cell, supercells of some thousands of spins): 22 s on 16 vCPUs (AMD EPYC).", "Together these used 1.8 vCPU-hours."]}}